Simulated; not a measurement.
{"formula": "Nd3Si2O8Cl", "space_group": "C2/c", "property": "orbital make-up of the electronic states", "method": {"name": "r²SCAN, with Löwdin's projections of the states", "program": "our DFT code", "known_error": "In our tests on 61 crystals, our DFT code and VASP agreed within 0.05 eV on a centre and 1 point on a share nine times in ten, but another choice of orbitals often changes a share by 10 to 60% of itself, and typically moves a centre by 0.1 eV, or by 0.3 for an early metal's d and 0.7 for a metal's p."}, "notes": ["Our DFT code projects the states on free atoms' orbitals, made orthogonal by Löwdin's method, and our own script averages over energy, so counts and shares are approximate.", "A shell's centre is the mean energy of the middle 80% of its filled states, over all its element's atoms, and its marks are the means around their 10% and 90% points. Its count includes its share of the bonds, so a formally empty shell has one too.", "What a shell has below the lowest energy that is counted, as in the 2s bands of N, O and F, is left out, so its count can be short.", "Energies are from the valence-band top, and states are counted down to −12 eV. A shell may have gaps between its marks, so its centre is a mean and needn't be a level. Weight in a distant band can pull a mark far out, and the centre too.", "The shares of the highest filled and the lowest empty state are means over any states that are degenerate with them. Those within 0.3 eV can differ, since a flatter band nearby can outweigh that state.", "The rest of the states lies in shells that aren't named, such as most elements' outer s, or in no orbital, as between the atoms. Most metals' empty p shells aren't projected on, so their neighbours' counts and shares take in part of that weight.", "The d shell of Nd is wide enough to take in part of the neighbours' states, so its weight in the filled states can be too high.", "The remaining notes are on the crystal's structure and ground state.", "Nd is calculated as trivalent, with its 4f electrons held in the core, so their moment and levels are left out. Its PAW file is pslibrary's, regenerated with an added f projector that was set by agreement with VASP.", "The gap in r²SCAN is usually too narrow, but the 4f levels that are left out, above all Pr's and Tb's, can really lie inside a wide gap, and make the real one narrower still."], "values": {"filled_shells": {"Nd 5d": {"electrons_per_atom": 1.1, "centre_eV": -2.43, "lower_mark_eV": -4.4, "upper_mark_eV": -0.7}, "Si 3p": {"electrons_per_atom": 0.8, "centre_eV": -3.57, "lower_mark_eV": -4.3, "upper_mark_eV": -2.1}, "O 2p": {"electrons_per_atom": 5.0, "centre_eV": -1.95, "lower_mark_eV": -4.4, "upper_mark_eV": -0.4}, "Cl 3p": {"electrons_per_atom": 5.4, "centre_eV": -1.51, "lower_mark_eV": -2.7, "upper_mark_eV": -0.6}}, "shares_within_0.3_eV_of_the_valence_band_top_percent": {"O 2p": 91, "Cl 3p": 4, "Nd 5d": 3, "the rest": 2}, "shares_within_0.3_eV_of_the_conduction_band_bottom_percent": {"Nd 5d": 84, "O 2p": 3, "Cl 3p": 1, "Si 3p": 1, "the rest": 12}, "shares_of_the_highest_filled_state_percent": {"O 2p": 88, "Cl 3p": 8, "Nd 5d": 1, "the rest": 2}, "shares_of_the_lowest_empty_state_percent": {"Nd 5d": 86, "O 2p": 3, "the rest": 11}}, "structure": {"cell": {"a": 14.138, "b": 6.423, "c": 8.778, "beta": 98.27}, "sites": [["Nd", "4e", 0, 0.0729, 0.25], ["Nd", "8f", 0.1861, 0.394, 0.672], ["Si", "8f", 0.1583, 0.0536, 0.0259], ["O", "8f", 0.0773, 0.1265, 0.5334], ["O", "8f", 0.1452, 0.2375, 0.1464], ["O", "8f", 0.1541, 0.1127, 0.8458], ["O", "8f", 0.238, 0.4416, 0.419], ["Cl", "4e", 0, 0.5234, 0.25]], "relaxed_in": "r²SCAN", "starting_structure": "a measured one from the Crystallography Open Database"}, "ground_state": {"method": "r²SCAN", "program": "our DFT code", "energy_above_hull_meV_per_atom": 0, "magnetic_order_without_4f_moments": "none"}, "run_times": {"this_property": ["Our DFT code, r²SCAN single point with density of states (28 atoms, 75 k-points, 700-point k-mesh for the density of states): 81 s on 16 vCPUs (AMD EPYC)."]}}